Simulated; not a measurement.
{"formula": "Li(NH3)I", "space_group": "Cmc2_1", "property": "effective masses", "method": {"name": "r²SCAN+rVV10 without spin–orbit coupling or phonons, as the bare bands' conductivity masses, averaged over each edge's carriers at 300 K", "program": "The DFT code and BoltzTraP2 26.3.1", "known_error": "In our tests against HSE06 with spin–orbit coupling, r²SCAN's mean masses were 8% off for the electrons of 12 semiconductors and 13% off for the holes of nine, which were mostly too light."}, "notes": ["The layers lie in the ac plane.", "A carrier's mass is the harmonic mean over directions.", "The distance to the next band is the least at one k-point, among the states within 0.1 eV of the edge.", "Spin–orbit coupling on its heavy atoms can change the masses markedly.", "The remaining notes are on the crystal's structure and ground state.", "The gap in r²SCAN+rVV10 is typically 20 to 30% too narrow, by our tests.", "With spin–orbit coupling a gap in r²SCAN+rVV10 is usually too narrow, so it needn't be nearer the real one than the gap without."], "structure": {"cell": {"a": 4.523, "b": 14.207, "c": 5.894}, "sites": [["Li", "4a", 0, 0.1739, 0], ["N", "4a", 0, 0.0726, 0.235], ["H", "4a", 0, 0.1023, 0.3921], ["H", "8b", 0.179, 0.0292, 0.2305], ["I", "4a", 0, 0.3468, 0.2243]], "relaxed_in": "r²SCAN+rVV10", "starting_structure": "a calculated one from the Materials Project"}, "values": {"electron_mass_mₑ": 0.4, "electron_masses_by_direction_mₑ": {"along b": 0.36, "along c": 0.41, "along a": 0.43}, "electron_mass_within_layers_mₑ": 0.42, "electron_density_of_states_mass_mₑ": 0.39, "effective_density_of_conduction_states_at_300_K_per_cm3": 6.1e+18, "conduction_bottom_at": "Γ", "distance_to_the_next_conduction_band_eV": 0.8, "hole_mass_mₑ": 2.5, "hole_masses_by_direction_mₑ": {"along a": 1.2, "along c": 3.8, "along b": 11}, "hole_mass_within_layers_mₑ": 1.8, "hole_density_of_states_mass_mₑ": 3.3, "effective_density_of_valence_states_at_300_K_per_cm3": 1.5e+20, "valence_top_at": "Γ", "distance_to_the_next_valence_band_eV": 0.01}, "ground_state": {"method": "r²SCAN+rVV10", "program": "dft", "energy_above_hull_meV_per_atom": 0, "magnetic_order": "none"}, "notes_on_the_results": {"notes": ["The remaining notes are on the crystal's structure and ground state.", "The crystal's relaxation began in space group P2_1 with 12 atoms in the primitive cell, and ended within 0.03 Å of the higher symmetry of space group Cmc2_1."]}, "run_times": {"this_property": ["r²SCAN+rVV10 single point with band energies, 5 runs (12 atoms, 54 k-points): from 6 s (bands at 84 k-points) to 13 s (bands at 320 k-points) on 16 vCPUs (AMD EPYC), summing to 48 s.", "BoltzTraP2, band interpolation and Boltzmann transport (12 atoms, 5 bands, 595 irreducible k-points): 11 s on 4 vCPUs (Intel Xeon).", "Together these used 14 vCPU-minutes."]}}